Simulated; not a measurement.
{"formula": "Sm2SiO4Se", "space_group": "Pbcm", "property": "lattice thermal conductivity", "of": {"temperature_K": 600}, "method": {"name": "the phonons' Boltzmann equation with three-phonon, four-phonon and isotope scattering, and wave-like tunnelling between branches, on forces from r²SCAN", "program": "Our DFT code, phono3py 4.13 and FourPhonon 1.3, with our own scripts for the force constants", "known_error": "In our test of r²SCAN near 300 K on 44 crystals that are bonded in three dimensions, it lay typically 13% above single crystals' measured values and 50% above polycrystals', and one in ten was off by a factor of 2."}, "notes": ["The crystal is taken as perfectly ordered, and any mixing of its elements on one kind of site, as in a solid solution, would usually lower the conductivity, and greatly if their masses differ widely.", "The conductivity is a mean over directions, for the perfect lattice as it is at 0 K, whether or not that survives to this temperature.", "The force constants were fitted to the forces in 46 randomly displaced supercells, with Born charges found by perturbation theory in our DFT code with r²SCAN.", "The strongest bonds set the cubic forces' share, which says little of a loosely held atom.", "The carriers' medians are weighted by the heat that each mode carries, and that of the free path needn't be the product of the other two. These medians follow whichever modes still carry the heat, so more scattering can raise them.", "Branches are counted from the lowest at each wavevector.", "The phonons' mesh has 147 wavevectors, and a listed mode's share of the heat is that of all its equivalent wavevectors together. The modes nearest Γ also stand for the longer waves that the mesh misses, so their shares, and those of the lowest frequencies, depend on the mesh.", "Tunnelling between branches is in the conductivity, and is left out of the shares of the heat and of the medians.", "The 4f levels of Sm, which scatter phonons and hold heat in a real crystal, are left out.", "An element's sites are numbered in the order in which the structure lists them.", "Wavevectors q are in the reciprocal axes of the conventional cell.", "Our tests of these vibrations against measurement had no crystal with a partly filled 4f shell in the core.", "The remaining notes are on the crystal's structure and ground state.", "Sm is calculated as trivalent, with its 4f electrons held in the core, so their moment and levels are left out. Its PAW file is pslibrary's, regenerated with an added f projector that was set by agreement with VASP.", "Sm's empty 4f level may really lie below the conduction band, and narrow the gap.", "The gap in r²SCAN is usually too narrow, unless a real 4f level lies inside it."], "values": {"conductivity_W_per_m_K": 1.6, "conductivity_by_axis_W_per_m_K": {"a": 1.4, "b": 2.0, "c": 1.3}, "isotopically_pure_conductivity_W_per_m_K": 1.6, "conductivity_in_100_nm_grains_W_per_m_K": 1.4, "conductivity_by_axis_within_one_100_nm_grain_W_per_m_K": {"a": 1.2, "b": 1.7, "c": 1.2}, "frequency_below_which_heat_is_carried_in_100_nm_grains_cm-1": {"50%": 70, "90%": 370}, "percent_of_heat_by_the_lowest_three_branches_in_100_nm_grains": 44, "lattice_thermal_diffusivity_mm2_per_s": 0.61, "isochoric_heat_capacity_MJ_per_m3_K": 2.55, "heat_carriers": {"median_free_path_nm": 5.7, "median_speed_km_per_s": 2.1, "median_lifetime_ps": 3.0, "percent_of_heat_capacity_that_carries_half_the_heat": 1.1}, "frequency_below_which_heat_is_carried_cm-1": {"50%": 54, "90%": 331}, "percent_of_heat_by_frequency_cm-1": {"0 to 50": 45, "50 to 100": 24, "100 to 150": 11, "150 to 200": 6, "200 to 250": 1, "250 to 300": 2, "300 to 350": 2, "350 to 400": 1, "400 to 450": 1, "450 to 500": 3, "over 500": 4}, "percent_of_heat_by_branch": {"1": 18, "2": 20, "3": 14, "4": 2, "5": 2, "6": 2, "7 to 96": 41}, "modes_that_carry_the_most_heat": [{"branch": 3, "at": "q = (0, 1/7, 0)", "equivalent_wavevectors": 2, "frequency_cm-1": 37, "speed_km_per_s": 5.3, "lifetime_ps": 14, "percent_of_heat": 5.3}, {"branch": 3, "at": "q = (1/7, 0, 0)", "equivalent_wavevectors": 2, "frequency_cm-1": 42, "speed_km_per_s": 4.8, "lifetime_ps": 11, "percent_of_heat": 4.2}, {"branch": 1, "at": "q = (0, 1/7, 0)", "equivalent_wavevectors": 2, "frequency_cm-1": 20, "speed_km_per_s": 2.8, "lifetime_ps": 33, "percent_of_heat": 3.5}, {"branch": 2, "at": "q = (1/7, 1/7, 0)", "equivalent_wavevectors": 4, "frequency_cm-1": 31, "speed_km_per_s": 2.8, "lifetime_ps": 14, "percent_of_heat": 3.0}, {"branch": 2, "at": "q = (0, 1/7, 0)", "equivalent_wavevectors": 2, "frequency_cm-1": 20, "speed_km_per_s": 3.0, "lifetime_ps": 23, "percent_of_heat": 2.8}, {"branch": 2, "at": "q = (0, 0, 1/3)", "equivalent_wavevectors": 2, "frequency_cm-1": 30, "speed_km_per_s": 2.7, "lifetime_ps": 16, "percent_of_heat": 2.7}, {"branch": 2, "at": "q = (0, 1/7, 1/3)", "equivalent_wavevectors": 4, "frequency_cm-1": 39, "speed_km_per_s": 3.0, "lifetime_ps": 7.7, "percent_of_heat": 2.5}, {"branch": 2, "at": "q = (1/7, 0, 0)", "equivalent_wavevectors": 2, "frequency_cm-1": 24, "speed_km_per_s": 2.9, "lifetime_ps": 18, "percent_of_heat": 2.5}], "heat_capacity_weighted_anharmonic_linewidth_percent_of_frequency": 3.4, "cubic_forces_at_classical_thermal_displacements_percent_of_harmonic": 20, "four_phonon_percent_of_heat_carrying_phonons_scattering": 9, "tunnelling_percent_of_conductivity": 23}, "structure": {"cell": {"a": 6.123, "b": 7.093, "c": 10.937}, "sites": [["Sm", "4c", 0.1079, 0.25, 0], ["Sm", "4d", 0.3705, 0.5332, 0.25], ["Si", "4c", 0.612, 0.25, 0], ["O", "8e", 0.2285, 0.573, 0.0323], ["O", "8e", 0.449, 0.2362, 0.6185], ["Se", "4d", 0.0773, 0.8842, 0.25]], "relaxed_in": "r²SCAN", "starting_structure": "a calculated one from the Materials Project"}, "ground_state": {"method": "r²SCAN", "program": "our DFT code", "energy_above_hull_meV_per_atom": 0, "magnetic_order_without_4f_moments": "none"}, "notes_on_the_results": {"notes": ["The conductivity would be 8% higher without four-phonon scattering, and unchanged in the relaxation-time approximation.", "Our own correction for the longest sound waves, which phono3py's mesh samples poorly, gives 11% of the conductivity.", "The grains' walls are taken to scatter every phonon. The conductivity in grains includes 0.35 W/(m K) of tunnelling, which was calculated again with the walls' scattering added to the modes' widths. The values by axis within one grain include tunnelling.", "Tunnelling isn't calculated again for the mean values without four-phonon scattering and with one isotope of each element, but is held at 0.35 W/(m K).", "By the fitted force constants, the lowest optical mode at Γ is 45 cm⁻¹, with 83% of its kinetic energy on Sm (82% on Sm1); and the lowest mode of the waves that double the cell, at q = (0, 0, 1/2), is 42 cm⁻¹, moving the atoms mostly along b, with 68% of its kinetic energy on Sm (45% on Sm1 and 23% on Sm2), 16% on Se and 11% on O. A mode can be low because its atoms are heavy, so these shares needn't show which atom is held most loosely.", "A separate calculation of its harmonic spectrum, by frozen waves, found no imaginary mode at its own wavevectors."]}, "run_times": {"this_property": ["Drawing of randomly displaced supercells: 2 s on 4 vCPUs (AMD EPYC).", "Our DFT code, r²SCAN single point, 50 runs: from 11 s (96 atoms, 2 k-points) to 68 s (160 atoms, 6 k-points) on 16 vCPUs (AMD EPYC), summing to 22 min.", "Our DFT code, r²SCAN DFPT permittivity and Born charges with their ground state (32 atoms, 24 k-points, 192-point k-mesh for the field's response in a reduced basis): 4.7 min on 16 vCPUs (AMD EPYC).", "phono3py and FourPhonon, phonon Boltzmann transport with three-phonon scattering and randomly sampled four-phonon processes, after a fit of force constants to given forces (32 atoms, 147 three-phonon q-points): 6.5 min on 16 vCPUs (AMD EPYC).", "Together these used 8.8 vCPU-hours."]}}